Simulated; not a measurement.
{"formula": "Zr3NiPt2ZnAl2", "space_group": "Amm2", "property": "surface energy and work function", "of": {"face": "(0 1 0)", "terminations": ["Pt, with Zr at 0.32 Å beneath it as cut", "Al, with ZrNiZn at 1.48 Å beneath it as cut"]}, "method": {"name": "r²SCAN on a slab", "program": "dft", "known_error": "In our r²SCAN tests, work functions were 0.2 eV too low on average and up to 0.7 (37 faces of 16 crystals), and five elements' mean surface energies within 21% of measurement; compounds' are untested."}, "notes": ["The slab has no spin, so any moment that Ni would take up at the face is left out.", "The surface stress is rough: in our test on one face of a metal, it went from 0.8 to 1.9 N/m with the mesh and the thickness.", "The cut breaks 16.0 Zr–Al (3.05 to 3.10 Å), 8.0 Pt–Al (2.71 to 2.72 Å), 8.0 Zr–Pt (2.79 Å), 8.0 Zr–Zn (2.99 Å), 4.0 Pt–Zn (2.75 Å), 4.0 Zr–Ni (2.81 Å) and 4.0 Zr–Zr (3.68 Å) bonds per nm², for the two new faces together.", "The slab's two sides differ, so its energy and stress are their means, and any pair of numbers is in the order of the terminations.", "The slab is bare and stoichiometric. A learned potential (PET-OMat) chose its cut and starting positions, from which r²SCAN relaxed it, with its middle held. A reconstruction may have been missed, and no other thickness was tried.", "The values leave out spin–orbit coupling."], "values": {"mean_surface_energy_J_per_m2": 2.04, "work_function_eV": [4.43, 4.06], "mean_tensile_surface_stress_averaged_over_directions_N_per_m": 0.6, "outer_atoms_move_out_from_slab_middle_A": [{"Pt": -0.13}, {"Al": -0.29}]}, "structure": {"cell": {"a": 3.517, "b": 12.203, "c": 7.127}, "sites": [["Zr", "2a", 0, 0, 0], ["Zr", "4d", 0, 0.1959, 0.3925], ["Ni", "2a", 0, 0, 0.5992], ["Pt", "4e", 0.5, 0.1699, 0.0902], ["Zn", "2b", 0.5, 0, 0.3439], ["Al", "4e", 0.5, 0.1211, 0.718]], "relaxed_in": "r²SCAN", "starting_structure": "a calculated one from the Open Quantum Materials Database", "slab": {"atoms": 27, "thickness_A": 18.3, "surface_cell": {"a": 3.52, "b": 7.13, "gamma": 90.0}}}, "ground_state": {"method": "r²SCAN", "program": "dft", "energy_above_hull_meV_per_atom": 0, "magnetic_order": "none"}, "notes_on_the_results": {"notes": ["Another cut of this face gives 2.1 J/m², as the mean of its two sides.", "Another cut of this face gives 2.15 J/m²."]}, "run_times": {"this_property": ["The learned potential PET-OMat, first guess at the structure, which DFT may not use (9 atoms): 10 s on 4 vCPUs (AMD EPYC).", "The learned potential PET-OMat, screening and relaxations of candidate slabs, 3 runs (at most 112 atoms): from 55 s (1 face) to 3.2 min (12 faces) on 16 vCPUs, summing to 5.1 min.", "r²SCAN relaxation in a fixed cell, 6 runs (cell with vacuum): from 49 s (27 atoms, 66 k-points, 5 steps) to 4.8 min (54 atoms, 33 k-points, 6 steps) on 16 vCPUs, summing to 15 min.", "r²SCAN single point, 11 runs: from 47 s (27 atoms, 128 k-points, cell with vacuum) to 4.9 min (54 atoms, 64 k-points, cell with vacuum) on 16 vCPUs, summing to 22 min.", "Together these used 11 vCPU-hours.", "These runs were for 6 cuts of its faces together."]}}